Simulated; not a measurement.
{"series": "Knocking atoms off α-cristobalite SiO₂(101) with 4.9 single silanols per nm², then modified (added HCl: 6 in the cell, or 3.7 per nm²), along the normal", "what_changes": "the kicked atoms", "about": "These values are gathered from the members' own records, and the series may have further members that aren't given here. A pair of members is compared in the methods that have both. The methods disagree on it if two put it in opposite orders, each by more than any stated margin, and it's otherwise too close to tell if one is within that margin. Signs are counted likewise. A percentage is null where the mean size is within the margin. Agreement between methods doesn't show that they're right.", "quantities": [{"quantity": "the least kick that takes it off, in eV", "methods_and_checks": ["Molecular dynamics in r²SCAN in VASP, on few k-points, with each threshold found to within 3%. Where surfaces are compared, each has one site, chosen for its few bonds to the host, and beside a foreign atom if any is. It needn't be the easiest site. A group's atoms all get the same velocity, and the threshold for a recoil of just one of them could be quite different. A sample was searched again in other functionals. Three thresholds in r²SCAN were checked against electron-beam damage. A threshold's largest part is the energy to free an atom, which was checked by 24 elements' cohesive energies, without zero-point or spin–orbit terms. In r²SCAN those are a mean of 0.36 eV (6%) off, and the differences between elements 0.51 eV (25%), of which 94% have the right sign. The three thresholds meet the marks that were set beforehand, and those differences miss theirs, of 20%. Neither check has a surface of this sort, so it's unchecked."], "members": [{"member": "H from atom 103, with 1 bond to Cl", "r²SCAN": 5.96}, {"member": "HCl from atom 104, with 0 bonds to the rest", "r²SCAN": 0.73}]}, {"quantity": "the frozen removal energy, in eV", "methods_and_checks": ["In VASP, on few k-points. The energy to take the kicked atoms far away with every atom frozen, theirs and the slab's, as single points on the r²SCAN structure. The slab and the free atoms are each neutral, and each the lowest that a few starting spins led to. The other methods start from r²SCAN's electronic states, and only rVV10 has long-range dispersion. Nothing relaxes, so it's more than a desorption energy. It can't be measured."], "members": [{"member": "H from atom 103, with 1 bond to Cl", "r²SCAN": 4.41, "r²SCAN+rVV10": 4.42, "PBEsol": 4.58, "RPBE": 4.14, "HSE06": 4.49}, {"member": "HCl from atom 104, with 0 bonds to the rest", "r²SCAN": 0.77, "r²SCAN+rVV10": 0.86, "PBEsol": 0.86, "RPBE": 0.53, "HSE06": 0.69}], "agreement": {"margin": 0.1, "all methods": {"on_each_member's_sign": {"agree": 2, "disagree": 0}, "on_each_pair's_order": {"agree": 1, "disagree": 0}}, "r²SCAN+rVV10 against r²SCAN": {"on_each_member's_sign": {"agree": 2, "disagree": 0}, "on_each_pair's_order": {"agree": 1, "disagree": 0}, "mean_difference": 0.05, "mean_absolute_difference_as_percent_of_the_mean_size": 1.9, "mean_absolute_difference_in_changes_between_members_as_percent_of_their_mean_size": 2.2}, "PBEsol against r²SCAN": {"on_each_member's_sign": {"agree": 2, "disagree": 0}, "on_each_pair's_order": {"agree": 1, "disagree": 0}, "mean_difference": 0.13, "mean_absolute_difference_as_percent_of_the_mean_size": 5.0, "mean_absolute_difference_in_changes_between_members_as_percent_of_their_mean_size": 2.2}, "RPBE against r²SCAN": {"on_each_member's_sign": {"agree": 2, "disagree": 0}, "on_each_pair's_order": {"agree": 1, "disagree": 0}, "mean_difference": -0.255, "mean_absolute_difference_as_percent_of_the_mean_size": 9.8, "mean_absolute_difference_in_changes_between_members_as_percent_of_their_mean_size": 0.8}, "HSE06 against r²SCAN": {"on_each_member's_sign": {"agree": 2, "disagree": 0}, "on_each_pair's_order": {"agree": 1, "disagree": 0}, "mean_difference": 0.0, "mean_absolute_difference_as_percent_of_the_mean_size": 3.1, "mean_absolute_difference_in_changes_between_members_as_percent_of_their_mean_size": 4.4}}}]}